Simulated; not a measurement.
{"formula": "LaY5Au4", "space_group": "P4/mmm", "property": "optical response and colour of a metal", "method": {"name": "r²SCAN", "program": "dft", "known_error": "In our tests on 21 metals, its reflectance near 633 nm missed the measured one by 4 percentage points in the median, but by 19 to 28 in copper, TiN and AuAl₂, and in an earlier test by 38 in VN."}, "notes": ["The spectrum is that of independent particles, without local fields or spin–orbit coupling. The free electrons' damping isn't calculated, but taken as 0.1 eV. The transitions between bands are smeared by 0.1 eV, and their lifetimes, which would smooth peaks and dips, are left out.", "A reflectance is a flat surface's at normal incidence, and the colour is that of its mirror reflection in daylight. They and ε are means over polarisations. The film is free-standing and has that mean ε, and the sunlight is AM1.5G. The sphere is far smaller than the wavelength, and a value for a range is a mean over photon energy.", "r²SCAN puts the filled d bands of Au too high, so any transitions from them begin too low, in a true metal by some tenths of an eV. r²SCAN misplaces the f levels of La, so the transitions from or to them are unreliable.", "The lowest plasmon is taken as the first energy at which ε₁ rises through zero with an ε₂ under 2, or under 5 if that zero is sharp. The strongest peak of energy loss can lie far higher. Over 8 eV ε₁ often grazes zero, so the plasmon can be many eV wide, and another zero could have counted. Its energy hasn't been tested against measurement."], "structure": {"cell": {"a": 3.589, "c": 19.916}, "sites": [["La", "1a", 0, 0, 0], ["Y", "1d", 0.5, 0.5, 0.5], ["Y", "2h", 0.5, 0.5, 0.1427], ["Y", "2h", 0.5, 0.5, 0.3203], ["Au", "2g", 0, 0, 0.227], ["Au", "2g", 0, 0, 0.4103]], "relaxed_in": "r²SCAN", "starting_structure": "a calculated one from the Alexandria database"}, "values": {"unscreened_plasma_energy_of_free_electrons_eV": 4.06, "least_unscreened_plasma_energy_over_polarisations_eV": 2.9, "polarisation_of_plasmon_and_onset": "across c", "lowest_plasmon_eV": 11.14, "interband_onset_eV": null, "reflectance_percent": {"450 nm": 44, "550 nm": 53, "633 nm": 59, "650 nm": 60}, "permittivity_at_633_nm": {"ε1": -6.7, "ε2": 11}, "interband_ε2": {"0.5 eV": 71, "0.75 eV": 51, "1 eV": 41, "1.25 eV": 23, "1.5 eV": 15, "2 eV": 10, "3 eV": 6.4, "5 eV": 5.6}, "plasmonic_quality_−ε1/ε2_at_633_nm": 0.63, "colour_CIELAB": {"L*": 78, "a*": 3, "b*": 11, "C*": 11}, "sunlight_absorbed_by_an_opaque_piece_percent": 37, "daylight_through_a_10_nm_film_percent": 42, "width_of_hyperbolic_range_eV": 0.0, "absorption_of_a_small_sphere_in_water_um2_per_um3": {"400 to 700 nm": 30, "700 to 1350 nm": 5.7}, "mean_interband_ε2_from_800_to_2500_nm": 38}, "ground_state": {"method": "r²SCAN", "program": "dft", "energy_above_hull_meV_per_atom": 72, "magnetic_order": "none"}, "notes_on_the_results": {"notes": ["The free electrons' plasma energy is 4.06 eV (4.5 across c and 2.9 along c). The plasmon is given for light polarised across c, where the crystal conducts best. That polarisation's ε₁ first rises through zero at 3.11 eV, but with an ε₂ of 6.4 that is too damped to count as a plasmon. The lowest zero that is sharp, or has little loss, is the plasmon at 11.14 eV.", "For light polarised across c, the ε₂ of the transitions between bands is already over 1 at 0.3 eV, the lowest energy that is looked at, so no onset is given. A clear window, in which it stays under 1 just above the plasmon, is looked for only where the plasmon lies under 5 eV.", "At 633 nm, by axis, ε is −5.2 + 11i across c and −9.8 + 11i along c. Depending on the polarisation, it reflects 56% across c and 67% along c, a contrast of 11 points.", "The absorption of a small sphere of it in water has no strong, clear peak between 0.5 and 5 eV, but rises to 64 μm² per μm³ by 5 eV. The sphere's plasmon needs ε₁ near −3.5 and a small ε₂.", "From 4.50 eV to 4.83 eV, ε₁ is negative for one polarisation and positive for another, and that is the widest of several such stretches. But to count as hyperbolic it has to be larger in size than ε₂ in both, and no such range is 0.05 eV wide. Within that stretch it comes nearest at 4.64 eV, where ε is −0.35 + 6.3i across c and 0.64 + 5.6i along c."]}, "run_times": {"this_property": ["r²SCAN single point with independent-particle optics (10 atoms, 288 k-points, 184 bands, k·p interpolation between the k-points): 1.7 min on 4 vCPUs (AMD EPYC)."]}}